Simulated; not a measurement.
{"formula": "NiRhIn2", "space_group": "P4/mmm", "property": "Bader charges", "method": {"name": "r²SCAN, with Bader's analysis of the density", "program": "our DFT code", "known_error": "In our tests on over 100 crystals, our DFT code's and VASP's mean charges of an element differed by 0.01 e in the median, and by about 0.3 e at most, in perchlorates, where our DFT code's match a calculation with all the electrons."}, "notes": ["A Bader charge is not an oxidation state: in a salt it's usually smaller, and in an alloy it also counts how the atoms share the space.", "Our own script averages the atoms' charges, and gives any maximum of the density on a bond between two like atoms of a non-metal or metalloid to those atoms.", "Electrons between the atoms, as in an electride, count as an atom's unless the density has a maximum there."], "values": {"mean_charges_e": {"Ni": -0.31, "Rh": -0.75, "In": 0.53}, "mean_basin_volumes_Å3": {"Ni": 14.1, "Rh": 17.9, "In": 15.8}}, "structure": {"cell": {"a": 4.532, "c": 3.1}, "sites": [["Ni", "1a", 0, 0, 0], ["Rh", "1c", 0.5, 0.5, 0], ["In", "2e", 0, 0.5, 0.5]], "relaxed_in": "r²SCAN", "starting_structure": "a calculated one from the Alexandria database"}, "ground_state": {"method": "r²SCAN", "program": "our DFT code", "energy_above_hull_meV_per_atom": 83, "magnetic_order": "none"}, "run_times": {"this_property": ["Our DFT code, r²SCAN single point with Bader charges (4 atoms, 3,328 k-points): 38 s on 4 vCPUs (Intel Xeon)."]}}